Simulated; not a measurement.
{"formula": "GdFe(CN)6·4H2O", "space_group": "Cmcm", "property": "a calculation that gave no result", "of": {"calculation": "magnetocrystalline anisotropy", "settings": {"functional": "r2SCAN", "self-consistent": true}}, "method": {"name": "magnetocrystalline anisotropy, for the crystal as relaxed in r²SCAN+rVV10", "program": "dft"}, "notes": ["The remaining notes are on the crystal's structure and ground state.", "Without a U, the gap in r²SCAN+rVV10 of a compound with moments on an open d shell can be several times too narrow.", "r²SCAN+rVV10 can choose the wrong magnetic order, or give one to a crystal that really has none."], "caution": "The crystal's structure or ground state is in some doubt; see the notes after the results.", "structure": {"cell": {"a": 7.389, "b": 12.643, "c": 13.378}, "sites": [["Gd", "4c", 0, 0.3209, 0.25], ["Fe", "4a", 0, 0, 0], ["C", "8f", 0, 0.1386, 0.0538], ["C", "16h", 0.1853, 0.0456, 0.5887], ["O", "8f", 0, 0.3471, 0.6028], ["O", "8g", 0.245, 0.7081, 0.25], ["N", "8f", 0, 0.2232, 0.088], ["N", "16h", 0.1995, 0.4253, 0.1409], ["H", "8f", 0, 0.3159, 0.5362], ["H", "8f", 0, 0.423, 0.5938], ["H", "16h", 0.1719, 0.3091, 0.6912]], "relaxed_in": "r²SCAN+rVV10", "starting_structure": "a measured one from the Crystallography Open Database"}, "ground_state": {"method": "r²SCAN+rVV10", "program": "dft", "energy_above_hull_meV_per_atom": 260, "magnetic_order": "ferrimagnetic", "kind_of_order_is_decided_in_this_method": false}, "notes_on_the_results": {"notes": ["The anisotropy is not settled, since in a self-consistent run with spin–orbit coupling a moment reverses, so that the order is no longer the ground state's. Second variation gives K = 0.0046 MJ/m³, which isn't given as a value. Spin–orbit coupling is added to the collinear state by second variation. In r²SCAN the spin moments within atomic spheres are Gd 6.89, Fe −0.86 μB. The net spin moment gives μ₀M = 0.22 T. The magnetic atoms are taken to be those of Gd and Fe. Without spin–orbit coupling, and on a rough k-mesh, the gap is about 0.7 eV. The finest k-mesh has 256 points, with 328 empty bands and a smearing of 0.05 eV.", "The remaining notes are on the crystal's structure and ground state.", "The magnetic order is undecided, since the lowest states are too close to rank with confidence.", "The gap depends on the order: in r²SCAN+rVV10 and on the same k-points, another state, with opposed spins and no net moment, has a gap that is 0.11 eV wider."]}, "run_times": {"this_calculation": ["r²SCAN single point with force-theorem magnetic anisotropy, 2 runs (52 atoms, 32 k-points, spin-polarised): 3.3 min and 7.9 min (256-point k-mesh for the non-self-consistent bands) on 16 vCPUs (AMD EPYC).", "pymatgen, Ewald sums of magnetic dipoles: 1 s on 4 vCPUs (Intel Xeon).", "r²SCAN+SOC single point (52 atoms, 256 k-points): 86 min on 16 vCPUs (AMD EPYC).", "Together these used 26 vCPU-hours."]}}